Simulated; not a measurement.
{"formula": "CaGe2", "space_group": "R-3m", "property": "Seebeck coefficient against doping and temperature", "of": {"carriers": "holes"}, "method": {"name": "Boltzmann equation at a constant relaxation time, on HSE06's bands with spin–orbit coupling, as our own script fitted them to its levels and r²SCAN's", "program": "The DFT code and BoltzTraP2 26.3.1", "known_error": "In our tests on five undoped semimetals at 300 K, it had the wrong sign in two, and missed the measured coefficients by 8 to 79 μV/K, while it gave another, Fe₂VAl, a false gap of about 1 eV. In later tests with the DFT code on ScAs and WSi₂, whose bands overlap by over 1 eV, it had the right signs, and missed their small coefficients by up to 7 μV/K. Our only test on a doped crystal whose bands overlap by over 0.1 eV in r²SCAN was Cu₃SbSe₄, which is really a semiconductor, and there it missed measured coefficients by up to 370 μV/K. Our checks add no k-points between the lines that a note describes, so a value can occasionally be off by several times what they show, above all where many bands cross near an edge, as in a supercell."}, "notes": ["Each mass is that of one parabolic band with as many holes and the same conductivity or Seebeck coefficient. Those are of the holes alone, and count the undoped crystal's own among them.", "The values without an axis are for grains of all orientations side by side.", "While one sign of carrier conducts, the coefficient depends on how the relaxation time changes with energy, and not on its length. The second set of values has scattering in proportion to the density of states, which in doped crystals missed measurements by more, nearly always falling short, and sometimes had the wrong sign. Among undoped semimetals it had the measured sign in CoSi, NbP, NbAs, TaAs and ScAs, but on r²SCAN's bands not in Fe₂VAl.", "Doping only moves the Fermi level in the static crystal's bands, which is crude at 10²¹ per cm³. Phonon drag and polarons are left out, and whether the crystal can be so doped or so heated isn't calculated."], "caution": "Some of these results are doubtful; see the notes after them.", "structure": {"cell": {"a": 3.999, "c": 30.387}, "sites": [["Ca", "6c", 0, 0, 0.0808], ["Ge", "6c", 0, 0, 0.1847], ["Ge", "6c", 0, 0, 0.3502]], "relaxed_in": "r²SCAN", "starting_structure": "a calculated one from the Materials Project"}, "values": {"net_doping_per_cm3": [1e+18, 1e+19, 1e+20, 1e+21], "seebeck_coefficient_microvolt_per_K": {"300 K": [-41, -41, -37, null], "600 K": [-63, -62, -53, null], "900 K": [-73, -72, -60, null]}, "seebeck_coefficient_with_scattering_by_density_of_states_microvolt_per_K": {"300 K": [38, 40, 57, null], "600 K": [71, 72, 73, null], "900 K": [70, 70, 65, null]}, "seebeck_coefficient_by_axis_microvolt_per_K": {"a": {"300 K": [-56, -56, -53, null], "600 K": [-88, -87, -79, null], "900 K": [-105, -104, -94, null]}, "c": {"300 K": [-7, -7, -6, null], "600 K": [-4, -3, 1, null], "900 K": [3, 3, 9, null]}}, "conductivity_over_relaxation_time_1e18_per_ohm_m_s": {"300 K": [49, 49, 43, null], "600 K": [51, 50, 46, null], "900 K": [54, 54, 50, null]}, "conductivity_over_relaxation_time_by_axis_1e18_per_ohm_m_s": {"a": {"300 K": [52, 51, 43, null], "600 K": [54, 53, 46, null], "900 K": [57, 56, 51, null]}, "c": {"300 K": [44, 44, 43, null], "600 K": [45, 45, 45, null], "900 K": [48, 48, 48, null]}}, "undoped_seebeck_coefficient_microvolt_per_K": {"300 K": -41, "600 K": -63, "900 K": -74}, "undoped_seebeck_coefficient_with_scattering_by_density_of_states_microvolt_per_K": {"300 K": 38, "600 K": 71, "900 K": 70}, "undoped_seebeck_coefficient_by_axis_microvolt_per_K": {"a": {"300 K": -56, "600 K": -88, "900 K": -105}, "c": {"300 K": -7, "600 K": -4, "900 K": 2}}, "undoped_conductivity_over_relaxation_time_1e18_per_ohm_m_s": {"300 K": 49, "600 K": 51, "900 K": 54}, "undoped_conductivity_over_relaxation_time_by_axis_1e18_per_ohm_m_s": {"a": {"300 K": 52, "600 K": 54, "900 K": 57}, "c": {"300 K": 44, "600 K": 45, "900 K": 48}}, "undoped_carriers_of_each_sign_per_cm3": {"300 K": 2.3e+20, "600 K": 2.5e+20, "900 K": 2.9e+20}, "fermi_level_below_the_valence_band_top_eV": {"300 K": [0.52, 0.52, 0.54, null], "600 K": [0.54, 0.54, 0.57, null], "900 K": [0.58, 0.58, 0.6, null]}, "conductivity_mass_in_electron_masses": {"300 K": [0.25, 0.25, 0.25, null], "600 K": [0.25, 0.25, 0.26, null], "900 K": [0.27, 0.27, 0.27, null]}, "seebeck_mass_in_electron_masses": {"300 K": [0.18, 0.18, 0.19, null], "600 K": [0.19, 0.19, 0.2, null], "900 K": [0.2, 0.21, 0.21, null]}, "highest_power_factor_over_relaxation_time_1e10_W_per_m_K2_s": {"300 K": 0.67, "600 K": 2.3, "900 K": 4.5}, "doping_at_that_power_factor_per_cm3": {"300 K": 5e+20, "600 K": 6e+20, "900 K": 9e+20}, "seebeck_coefficient_at_that_power_factor_microvolt_per_K": {"300 K": 12, "600 K": 21, "900 K": 26}, "overlap_of_these_bands_eV": 0.63}, "ground_state": {"method": "r²SCAN", "program": "dft", "energy_above_hull_meV_per_atom": 0, "magnetic_order": "none"}, "notes_on_the_results": {"notes": ["The bands are r²SCAN's, corrected by a fit to HSE06's own levels at 54 k-points. Near the edges the fit misses a point that is left out of it by about 9 meV, on average.", "The bands have an overlap of 0.63 eV, against an overlap of 0.52 eV in r²SCAN with spin–orbit coupling. A narrow gap or an overlap can change much with the method, and these results with it.", "Within 0.3 eV of their top, the valence bands have maxima at a point near k = (0.06, 0, 0.14) (6 valleys). Here k is in the reciprocal axes of the conventional cell. Valleys with a barrier of under 15 meV between them count as one. Where two bands cross, the interpolation can make the crossing look like a valley.", "The sums count the calculated bands' states within 1.2 eV of the band edges, with BoltzTraP2's limit on the Fermi function's argument (fd._FD_XMAX) set to 60. For the second set, our script finds the mean squared velocity at each energy in bins of 0.005 meV, on up to eight randomly shifted k-meshes.", "BoltzTraP2 interpolated the bands from 3,277 k-points that symmetry leaves distinct, and misses further points near the edges by about 1 meV. The crystal's lattice planes lie up to 10.1 Å apart, so each k-point near a band edge was put on a line of 16 across the zone, at right angles to those planes. As a check, the sums were repeated with lines of half as many, and with a Fourier series that is smoother from one line to the next, and on a coarser mesh of the interpolated bands, each time with other random shifts. That changes the given tables of Seebeck coefficients and conductivities by 2% or less, with a coefficient's size taken as at least 86 μV/K and at most 500.", "If the real crystal has a gap, even HSE06 may leave it too narrow or closed, since the structure was relaxed without one, which can move the bonds that set it.", "The undoped crystal's own electrons and holes change the coefficient by 10 μV/K or more up to 10²⁰ per cm³ at 300 K, up to 10²⁰ at 600 K and up to 10²⁰ at 900 K, and the second set's often at heavier doping and lower temperature too. Those values, of which some even have their sign reversed, hang on the overlap, and on giving electrons and holes the same relaxation time.", "The undoped values hang on the overlap, and the coefficient above all on the assumption that electrons and holes have the same relaxation time. At 300, 600 and 900 K the two sets disagree even in its sign, so the bands alone don't settle it.", "A null Seebeck coefficient at one doping is where the Fermi level would lie over 0.5 eV beyond the overlap, which wasn't calculated.", "The highest power factor is sought among the dopings of 10¹⁷ to 10²¹ per cm³ that give the coefficient the carriers' own sign, and leave the Fermi level within 0.5 eV of the overlap. At 300, 600 and 900 K its coefficient is under 100 μV/K in size, so the carriers' own conduction of heat would leave a poor thermoelectric."]}, "run_times": {"this_property": ["r²SCAN+SOC single point with band energies, 10 runs (6 atoms, 432 k-points): from 10 s (bands at 98 k-points) to 26 s (bands at 130 k-points) on 16 vCPUs, summing to 2.7 min.", "Gaussian-process model of a hybrid's correction to the bands, 4 runs: 2 s each on 4 vCPUs (AMD EPYC), summing to 8 s.", "HSE06+SOC single point with band energies, 3 runs (6 atoms, 49 k-points, light settings): from 48 s (bands at 14 k-points) to 1.9 min (bands at 18 k-points) on 16 vCPUs, summing to 3.6 min.", "r²SCAN+SOC single point with band energies, 16 runs (6 atoms, 432 k-points): from 18 s (bands at 161 k-points) to 65 s (bands at 160 k-points) on 16 vCPUs (Intel Xeon), summing to 10 min.", "BoltzTraP2, band interpolation and Boltzmann transport, 3 runs (6 atoms, 7 bands): from 2.3 min (2,277 irreducible k-points) to 3.5 min (3,277 irreducible k-points) on 16 vCPUs (AMD EPYC), summing to 8.9 min.", "BoltzTraP2, band interpolation and Boltzmann transport (6 atoms, 7 bands, 3,277 irreducible k-points): 2.2 min on 4 vCPUs (AMD EPYC).", "BoltzTraP2, band interpolation and search for valleys (6 atoms, 7 bands, 714 irreducible k-points): 30 s on 4 vCPUs (AMD EPYC).", "Together these used 6.9 vCPU-hours."]}}